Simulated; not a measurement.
{"formula": "SrCaZnF6", "space_group": "P-31c", "property": "spin–orbit splittings at the band edges", "method": {"name": "r²SCAN with spin–orbit coupling", "program": "dft", "known_error": "In our tests on 11 semiconductors with no atom heavier than tellurium, r²SCAN's split-off energies were typically 5% under the measured ones (in Carrier and Wei, arXiv:cond-mat/0403409), while its gaps are usually too narrow, and its spin splittings have had only one test against measurement (Sakano et al., arXiv:1205.3005)."}, "notes": ["The bands, and so the gap, were made self-consistent with spin–orbit coupling, with no atom moved.", "The crystal has an inversion, which with time reversal keeps every level twofold, so no band's spins are split.", "The remaining notes are on the crystal's structure and ground state.", "The gap of a halide in r²SCAN is typically 25 to 35% too narrow, by our tests."], "structure": {"cell": {"a": 5.608, "c": 10.222}, "sites": [["Sr", "2b", 0, 0, 0], ["Ca", "2c", "1/3", "2/3", 0.25], ["Zn", "2d", "2/3", "1/3", 0.25], ["F", "12i", 0.028, 0.3667, 0.6395]], "relaxed_in": "r²SCAN", "starting_structure": "a calculated one from the Alexandria database"}, "values": {"r²SCAN_gap_without_the_coupling_eV": 6.09, "r²SCAN_gap_with_the_coupling_eV": 6.08, "valence_top_at": "Γ", "conduction_bottom_at": "Γ", "valence_spin_splitting_meV": 0, "valence_spin_splitting_coefficient_α_eV_Å": 0, "conduction_spin_splitting_meV": 0, "conduction_spin_splitting_coefficient_α_eV_Å": 0}, "ground_state": {"method": "r²SCAN", "program": "dft", "energy_above_hull_meV_per_atom": 72, "magnetic_order": "none"}, "notes_on_the_results": {"notes": ["Without the coupling, neither edge is a threefold level that lies clear of the other bands, so no split-off energy is given."]}, "run_times": {"this_property": ["r²SCAN+SOC single point with band energies (18 atoms, 48 k-points, with a search for the band edges over many further k-points): 16 s on 16 vCPUs (AMD EPYC)."]}}